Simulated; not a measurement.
{"formula": "La5B2N6", "space_group": "C2/m", "property": "pair of antisites", "of": {"defect": "B and La on each other's sites", "ends_as": "another defect, in which an exchanged atom lies far from the site that it was given", "charge": 0}, "method": {"name": "r²SCAN supercell, relaxed in a fixed cell", "program": "dft", "known_error": "It wasn't checked against measurement; in our tests larger cells changed it by up to 0.52 eV, and may change it by more where the two atoms aren't neighbours or leave their sites."}, "notes": ["Two nearby atoms of unlike elements, from among B and La, were exchanged in a supercell of 78 atoms that repeats every 11.0 Å, and all atoms were relaxed in the fixed cell.", "An element's sites are numbered in the order in which the structure lists them."], "structure": {"cell": {"a": 12.561, "b": 3.699, "c": 9.051, "beta": 105.55}, "sites": [["La", "2a", 0, 0, 0], ["La", "4i", 0.3083, 0, 0.1816], ["La", "4i", 0.3751, 0, 0.6257], ["B", "4i", 0.0546, 0, 0.5888], ["N", "4i", 0.0258, 0, 0.7363], ["N", "4i", 0.1707, 0, 0.5824], ["N", "4i", 0.3438, 0, 0.922]], "relaxed_in": "r²SCAN", "starting_structure": "a measured one from the Crystallography Open Database"}, "values": {"energy_to_exchange_two_nearby_atoms_eV": 8.43}, "ground_state": {"method": "r²SCAN", "program": "dft", "energy_above_hull_meV_per_atom": 0, "magnetic_order": "none"}, "notes_on_the_results": {"notes": ["The cheapest pair that stays exchanged is B–La2 (4.52 Å), whose exchange takes 8.43 eV.", "The exchanged B ends 0.9 Å from the site that it was given, so the energy is that of what the swap turns into, and not of a plain pair of antisites. The distances that shorten by 0.4 Å or more, to under 3.6 Å, are 1 B–N from 2.51 to 1.32 Å, 1 La–N from 2.81 to 2.38 Å, 2 B–La from 3.72 to 2.99 Å, 1 B–B from 2.96 to 1.75 Å, 1 B–La from 3.71 to 3.12 Å, 1 B–La from 3.96 to 3.35 Å and 7 more, which may include new bonds. In all, 2 B and 1 La move by 0.7 to 1.4 Å.", "A learned potential (PET-OMat) gave DFT its first guesses, and found no other low minimum by pushing the atoms around this pair, leaving aside any in which it goes back. Also relaxed: B–La1 (3.96 Å) from a pushed guess, 0.10 eV higher; B–La3 (3.95 Å) from a pushed guess, 0.42 eV higher; B–La1 (3.96 Å) from its first guess, 0.70 eV higher; B–La3 (3.95 Å) from its first guess, 0.80 eV higher. Part of that comparison is only on the relaxation's coarser k-points. B–La2 (2.96 Å), B–La3 (3.00 Å) and B–La3 (2.98 Å) don't count, since on relaxing one of the two atoms goes back to its own site. But the exchange of B–La2 (2.96 Å) then leaves another defect, with an atom of B 4.1 Å from the nearest B site. That takes only about 5.1 eV, on the relaxation's k-points and with no further check, so the crystal may disorder more easily than its swap suggests."]}, "run_times": {"this_property": ["The learned potential PET-OMat, relaxations of a supercell with an antisite pair, 2 runs (78 atoms): 68 s (4 defect positions) and 2.0 min (2 defect positions) on 16 vCPUs.", "r²SCAN relaxation in a fixed cell, 10 runs (78 atoms, 16 k-points): from 60 s (6 steps) to 3.2 min (18 steps) on 16 vCPUs (AMD EPYC), summing to 20 min.", "r²SCAN single point, 3 runs: from 64 s (13 atoms, 810 k-points) to 10 min (78 atoms, 135 k-points) on 16 vCPUs (AMD EPYC), summing to 18 min.", "r²SCAN single point (13 atoms, 96 k-points): 10 s on 4 vCPUs (AMD EPYC).", "Together these used 11 vCPU-hours.", "Its runs, timed or not, include those on the perfect crystal."]}}